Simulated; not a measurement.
{"formula": "TbCrO4", "space_group": "I4_122", "property": "orbital make-up of the electronic states", "method": {"name": "r²SCAN+U (U = 1 eV on Cr), with Löwdin's projections of the states", "program": "our DFT code", "known_error": "In our tests on eleven compounds of Cr to Ni, VASP's U, which acts on other orbitals than our DFT code's, gave the d states 1 to 9 points more of the valence edge, in one made the lowest empty state another band's, and moved the d states' centre up by up to 0.4 eV and the anion's p down by up to 0.6 in the five where those were compared, while another choice of orbitals often changes a share by 10 to 60% of itself."}, "notes": ["Our DFT code projects the states on free atoms' orbitals, made orthogonal by Löwdin's method, and our own script averages over energy, so counts and shares are approximate.", "A shell's centre is the mean energy of the middle 80% of its filled states, over all its element's atoms, and its marks are the means around their 10% and 90% points. Its count includes its share of the bonds, so a formally empty shell has one too.", "What a shell has below the lowest energy that is counted, as in the 2s bands of N, O and F, is left out, so its count can be short.", "Energies are from the valence-band top, and states are counted down to −12 eV. A shell may have gaps between its marks, so its centre is a mean and needn't be a level. Weight in a distant band can pull a mark far out, and the centre too.", "The U lowers the filled states of the shell that it acts on and raises the empty ones, so these figures depend on its size.", "The shares of the highest filled and the lowest empty state are means over any states that are degenerate with them. Those within 0.3 eV can differ, since a flatter band nearby can outweigh that state.", "The rest of the states lies in shells that aren't named, such as most elements' outer s, or in no orbital, as between the atoms. Most metals' empty p shells aren't projected on, so their neighbours' counts and shares take in part of that weight.", "The d shell of Tb is wide enough to take in part of the neighbours' states, so its weight in the filled states can be too high.", "The remaining notes are on the crystal's structure and ground state.", "Tb is calculated as trivalent, with its 4f electrons held in the core, so their moment and levels are left out. Its PAW file is pslibrary's, regenerated with an added f projector that was set by agreement with VASP.", "Tb's filled 4f level can really lie above the anions' bands, and narrow the gap greatly.", "r²SCAN+U can choose the wrong magnetic order, or give one to a crystal that really has none.", "With a U, an order of the d orbitals can distort a crystal far more than it really does."], "caution": "The crystal's structure or ground state is in some doubt; see the notes after the results.", "structure": {"cell": {"a": 7.14, "c": 6.255}, "sites": [["Tb", "4a", 0, 0, 0], ["Cr", "4b", 0, 0, 0.5], ["O", "16g", 0.005, 0.6822, 0.9235]], "relaxed_in": "r²SCAN+U (U = 1 eV on Cr)", "starting_structure": "a measured one from the Crystallography Open Database"}, "values": {"filled_shells": {"Tb 5d": {"electrons_per_atom": 1.1, "centre_eV": -4.66, "lower_mark_eV": -6.1, "upper_mark_eV": -2.8}, "Cr 3d": {"electrons_per_atom": 3.9, "centre_eV": -4.98, "lower_mark_eV": -6.1, "upper_mark_eV": -1.3}, "O 2p": {"electrons_per_atom": 4.8, "centre_eV": -4.07, "lower_mark_eV": -5.9, "upper_mark_eV": -2.5}}, "shares_within_0.3_eV_of_the_valence_band_top_percent": {"Cr 3d": 48, "O 2p": 44, "Tb 5d": 3, "the rest": 5}, "shares_within_0.3_eV_of_the_conduction_band_bottom_percent": {"Cr 3d": 55, "O 2p": 36, "Tb 5d": 5, "the rest": 4}, "shares_of_the_highest_filled_state_percent": {"O 2p": 49, "Cr 3d": 45, "Tb 5d": 2, "the rest": 4}, "shares_of_the_lowest_empty_state_percent": {"Cr 3d": 57, "O 2p": 31, "Tb 5d": 8, "the rest": 3}, "other_spins_edge_below_the_valence_band_top_eV": 2.11, "other_spins_edge_above_the_conduction_band_bottom_eV": 0.65, "top_and_bottom_have_opposite_spins": false}, "ground_state": {"method": "r²SCAN+U", "program": "our DFT code", "energy_above_hull_meV_per_atom": 0, "magnetic_order_without_4f_moments": "ferromagnetic"}, "notes_on_the_results": {"notes": ["The remaining notes are on the crystal's structure and ground state.", "The crystal's structure is within 0.1 Å of space group I4_1/amd.", "The crystal's relaxation began in space group I4_1/amd with 12 atoms in the primitive cell, and didn't keep that symmetry.", "The electrons with a U may settle in several states, and this is the lowest that a search found in this cell.", "In our tests on oxides of tetravalent or pentavalent Cr, so narrow a gap in r²SCAN with a U was typically a quarter of HSE06's. So it may be several times too narrow, though the only one that we could set against measurement was too wide."]}, "run_times": {"this_property": ["Our DFT code, r²SCAN+U single point with density of states (12 atoms, 6×6×6 k-mesh, 12×12×12 k-mesh for the density of states, spin-polarised): 43 s on 16 vCPUs (AMD EPYC)."]}}